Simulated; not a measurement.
{"formula": "WFeB", "space_group": "Pnma", "property": "plasma frequency and Fermi velocity", "method": {"name": "r²SCAN", "program": "The DFT code and BoltzTraP2 26.3.1", "known_error": "In our tests on 28 metals, its plasma frequencies missed the measured ones by 13% in the median and were mostly too high, most of all in the magnets Fe and FeSn, at 1.7 and 2.6 times the measured."}, "notes": ["BoltzTraP2 interpolated the bands from 3135 irreducible k-points. The sums over the Fermi surface are at 300 K, without spin–orbit coupling. The plasma frequency is Drude's, unscreened. All electrons are taken to have one mean free path λ, which isn't calculated. Correlations that make electrons heavier are left out.", "These are the figures of the magnetic order that is given, and can change much with that order.", "The remaining notes are on the crystal's structure and ground state.", "r²SCAN puts the magnetic metals Cr, Fe and Co too low in energy beside many of their compounds, so one that has been made can seem unstable, most of all where that element is among its competing phases.", "r²SCAN can give a metal moments that are too large, or that the real one lacks, and can choose the wrong order."], "values": {"plasma_frequency_eV": 3.42, "rms_fermi_velocity_1e5_m_per_s": 2.83, "resistivity_times_mean_free_path_1e-16_ohm_m2": 12.9, "lowest_plasma_frequency_eV": 3.23, "highest_plasma_frequency_eV": 3.71, "resistivity_times_mean_free_path_along_best_axis_1e-16_ohm_m2": 11.0, "resistivity_times_mean_free_path_along_worst_axis_1e-16_ohm_m2": 14.8}, "structure": {"cell": {"a": 5.798, "b": 3.145, "c": 6.884}, "sites": [["W", "4c", 0.0321, 0.25, 0.1695], ["Fe", "4c", 0.1398, 0.25, 0.5589], ["B", "4c", 0.2624, 0.25, 0.865]], "relaxed_in": "r²SCAN", "starting_structure": "a calculated one from the Materials Project"}, "ground_state": {"method": "r²SCAN", "program": "dft", "energy_above_hull_meV_per_atom": 14, "magnetic_order": "antiferromagnetic"}, "notes_on_the_results": {"notes": ["The plasma frequency is 3.71 eV along a, 3.30 along b and 3.23 along c, with a root mean square of 3.42.", "The resistivity times λ is 11.0 × 10⁻¹⁶ Ω m² along a, 13.5 along b and 14.8 along c, with a harmonic mean of 12.9."]}, "run_times": {"this_property": ["r²SCAN single point with band energies, 12 runs (12 atoms, 792 k-points, spin-polarised): from 20 s (bands at 156 k-points) to 38 s (bands at 627 k-points) on 16 vCPUs (AMD EPYC), summing to 6.2 min.", "BoltzTraP2, band interpolation and Boltzmann transport, 4 runs (12 atoms, 12 bands): from 5 s (156 irreducible k-points) to 69 s (3,135 irreducible k-points) on 4 vCPUs (AMD EPYC), summing to 91 s.", "Together these used 1.7 vCPU-hours."]}}